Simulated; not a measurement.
{"formula": "NiV2O6", "space_group": "Pbcn", "property": "surface energy and band edges", "of": {"face": "(1 1 0)", "termination": "O, with O at 0.83 Å and NiV at 1.43 Å beneath it as cut"}, "method": {"name": "r²SCAN+U (U = 2.4 eV on Ni and 1 eV on V) on a slab, with HSE06 for the band edges that are marked so", "program": "dft", "known_error": "Magnets with a gap are untested, and on ten faces of other crystals ionisation energies were on average 0.8 eV too low in r²SCAN and 0.4 eV off in HSE06, and up to 1.7 and 1.1 too low. No slab in those tests had a U."}, "notes": ["The slab was started in the crystal's magnetic order, and no other was tried at the face.", "The band edges are the crystal's own, and leave out the face's states in the gap.", "The moments are sizes, for each element's outermost atoms, however deep those lie. Each is within a sphere whose radius is about 0.4 of its atom's shortest bond, so a change in that bond at the face changes the value by that alone.", "The cut isn't flat, but goes round some atoms.", "With a U, the d or f electrons at a face may have several states, and no other was sought.", "The slab is bare and stoichiometric. A learned potential (PET-OMat) chose its cut and starting positions, from which r²SCAN+U relaxed it, with its middle held. A reconstruction may have been missed.", "The remaining notes are on the crystal's structure and ground state.", "In our tests on oxides of divalent Mn or Ni, the gap in r²SCAN with a U was mostly too narrow, by up to 1.8 eV.", "r²SCAN+U can choose the wrong magnetic order, or give one to a crystal that really has none."], "caution": "Some of these results are doubtful; see the notes after them.", "structure": {"cell": {"a": 13.381, "b": 5.531, "c": 4.788}, "sites": [["Ni", "4c", 0, 0.1622, 0.25], ["V", "8d", 0.1618, 0.319, 0.7441], ["O", "8d", 0.0829, 0.1254, 0.9004], ["O", "8d", 0.0966, 0.3944, 0.4389], ["O", "8d", 0.2463, 0.367, 0.0913]], "relaxed_in": "r²SCAN+U (U = 2.4 eV on Ni and 1 eV on V)", "starting_structure": "a calculated one from the Materials Cloud three-dimensional crystals database, as copied in the data set Massive Atomic Diversity", "slab": {"atoms": 144, "thickness_A": 20.4, "surface_cell": {"a": 4.79, "b": 14.48, "gamma": 90.0}}}, "values": {"surface_energy_J_per_m2": 0.94, "ionisation_energy_eV": 8.3, "electron_affinity_eV": 6.16, "ionisation_energy_hse06_eV": 8.98, "electron_affinity_hse06_eV": 5.91, "gap_at_face_eV": 1.71, "filled_surface_states_above_valence_top_eV": 0.43, "tensile_surface_stress_averaged_over_directions_N_per_m": 0.1, "outer_atoms_move_out_from_slab_middle_A": {"O": -0.57}, "moment_within_spheres_of_topmost_atoms_μB": {"Ni": 1.63}, "their_moment_within_spheres_in_the_crystal_μB": {"Ni": 1.67}}, "ground_state": {"method": "r²SCAN+U", "program": "dft", "energy_above_hull_meV_per_atom": 7, "magnetic_order": "ferromagnetic", "kind_of_order_is_decided_in_this_method": false}, "notes_on_the_results": {"notes": ["Relaxing moves O atoms by up to 1.5 Å, so the values are of a face that has rearranged, and may no longer end as it was cut.", "The cut breaks 11.5 Ni–O (2.07 Å) and 11.5 V–O (2.03 to 2.20 Å) bonds per nm², for the two new faces together.", "Another cut of this face gives 0.91 J/m².", "The remaining notes are on the crystal's structure and ground state.", "Another structure of this formula, a measured one (COD 2002496) in space group P-1, lies 7 meV per atom below the crystal.", "The magnetic order is undecided, since the lowest states are too close to rank with confidence."]}, "run_times": {"this_property": ["The learned potential PET-OMat, first guess at the structure, which DFT may not use (36 atoms): 7 s on 4 vCPUs (Intel Xeon).", "The learned potential PET-OMat, screening and relaxations of candidate slabs, 5 runs: from 8 s (at most 96 atoms) to 19 min (at most 200 atoms, 12 faces) on 16 vCPUs, summing to 26 min.", "r²SCAN+U relaxation in a fixed cell (72 atoms, 8 k-points, spin-polarised, cell with vacuum, 7 steps): 6 s on one H100 GPU.", "r²SCAN+U relaxation in a fixed cell, 7 runs (spin-polarised, cell with vacuum): from 49 s (36 atoms, 12 k-points, 6 steps) to 6.0 min (144 atoms, 8 k-points, 6 steps) on 16 vCPUs (AMD EPYC), summing to 25 min.", "r²SCAN+U single point (72 atoms, 10 k-points, spin-polarised, cell with vacuum): 4 s on one H100 GPU.", "r²SCAN+U single point, 2 runs (36 atoms, spin-polarised): 52 s (50 k-points) and 64 s (9 k-points, cell with vacuum) on 4 vCPUs.", "r²SCAN+U single point, 12 runs (spin-polarised): from 17 s (36 atoms, 50 k-points) to 3.3 min (144 atoms, 10 k-points, cell with vacuum) on 16 vCPUs (AMD EPYC), summing to 18 min.", "r²SCAN+U single point with band energies, 5 runs (spin-polarised): from 15 s (36 atoms, 30 k-points, bands at 1 k-point) to 6.2 min (144 atoms, 10 k-points, bands at 18 k-points, cell with vacuum) on 16 vCPUs (AMD EPYC), summing to 20 min.", "HSE06 single point with band energies (36 atoms, 30 k-points, bands at 5 k-points, spin-polarised): 2.7 min on 16 vCPUs (AMD EPYC).", "HSE06 single point, 2 runs (spin-polarised, cell with vacuum): 18 min (36 atoms, 9 k-points) and 64 min (72 atoms, 3 k-points) on 16 vCPUs (AMD EPYC).", "HSE06 single point, 2 runs (108 atoms, 3 k-points, spin-polarised, cell with vacuum): 82 min to 1.8 h each on 32 vCPUs (AMD EPYC).", "Together these used 148 vCPU-hours and 10 s of an H100.", "These runs were for 4 cuts of its faces together."]}}